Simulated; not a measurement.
{"formula": "LaCe3N4", "space_group": "Cmmm", "property": "a calculation that gave no result", "of": {"calculation": "magnetocrystalline anisotropy", "settings": {"functional": "r2SCAN", "self-consistent": false}}, "method": {"name": "magnetocrystalline anisotropy, for the crystal as relaxed in r²SCAN", "program": "dft"}, "notes": ["The remaining notes are on the crystal's structure and ground state.", "r²SCAN leaves the 4f electron of trivalent Ce at the Fermi level, which can make an insulator a metal. A partly filled 4f shell has several states in r²SCAN, and a calculation can end in one that is up to 0.1 eV per atom above the lowest.", "r²SCAN can give a metal moments that are too large, or that the real one lacks, and can choose the wrong order."], "caution": "The crystal's structure or ground state is in some doubt; see the notes after the results.", "structure": {"cell": {"a": 7.256, "b": 10.265, "c": 3.618}, "sites": [["La", "2a", 0, 0, 0], ["Ce", "2b", 0.5, 0, 0], ["Ce", "4f", 0.25, 0.25, 0.5], ["N", "4h", 0.2652, 0, 0.5], ["N", "4i", 0, 0.2568, 0]], "relaxed_in": "r²SCAN", "starting_structure": "a calculated one from the Alexandria database"}, "ground_state": {"method": "r²SCAN", "program": "dft", "energy_above_hull_meV_per_atom": 4, "magnetic_order": "ferromagnetic", "kind_of_order_is_decided_in_this_method": false}, "notes_on_the_results": {"notes": ["The anisotropy is not settled, since the spins' response to spin–orbit coupling could not be solved.", "The remaining notes are on the crystal's structure and ground state.", "The magnetic order is undecided, since the lowest states are too close to rank with confidence."]}, "run_times": {"this_calculation": ["r²SCAN single point with force-theorem magnetic anisotropy, stopped by an error (8 atoms, 250 k-points, spin-polarised): 33 s on 16 vCPUs (Intel Xeon)."]}}